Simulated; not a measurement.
{"property": "core-level binding energies and their shifts (XPS)", "molecule": "ZrCp(NMe2)3", "molecule_name": "(cyclopentadienyl)tris(dimethylamido)zirconium", "structure_from": "One conformer of a single free molecule, which r²SCAN+rVV10 in our DFT code relaxed from the learned potential OrbMol's. Some such vapours are largely dimers, and some of these compounds may never have been made.", "series": ["Core levels of compounds of Zr, as free molecules, changing the ligands", "Core levels of the compounds MCp(NMe2)3, as free molecules, changing the central atom M"], "definition": "A binding energy is the energy that takes one electron out of that atom's core shell, with the other electrons relaxed and the nuclei held, as in the main line of an X-ray photoelectron spectrum (XPS). It counts from the vacuum level. A shift is this line less the other, so that a positive one is a higher binding energy. Its initial-state part is the change in the depth of the shell's Kohn–Sham level without a hole, and its final-state part is the rest, which is negative where the hole is better screened. Satellites, multiplets and vibrations are left out.", "method": "Plane-wave PAW DFT in VASP 6.6.1, in r²SCAN, HSE06, RPBE and PBEsol, all on that one structure, with a cutoff of 450 eV, real-space projectors, Gaussian smearing of 0.05 eV and a cube 18 Å wide, with the Coulomb kernel cut off. The PAW files are Zr_sv, C, H and N_GW. Each energy is the difference of two self-consistent total energies, with and without the hole (ΔSCF). The hole is spherical and has no spin, and the rest of the core is frozen. The runs have no spin. The electron leaves the molecule. With a hole the bands' fillings are held, with few or no empty bands, so VASP's warnings of too few bands and of their order are expected. The energy is minimised until a step gains under 3 meV, or for at most 40 steps (twice, if those still gain over 30), in PBEsol from the ground state's orbitals, and then in each other functional from the last one's. That aims at the state which grows out of the ground state, though where the hole pulls an empty level down, electrons can drift into it. Charges are Bader's, from critic2, and count the hole's own. They're only a rough guide to a shift, since a hole makes its atom's basin swell, and the border between two atoms of one element moves easily.", "scale": "The calculation gives only differences, so each functional is made to match one measured line of each element, which no shift depends on: Zr 3d5/2 at 178.8 eV from the Fermi level in zirconium (as given by the X-Ray Data Booklet), with HSE06 made to match r²SCAN on ZrCl4 gas instead; C 1s at 290.84 eV in CH4 gas (as given by Wang and Chong, 2025); N 1s at 405.52 eV in NH3 gas (as given by Jana and Herbert, 2023). ", "known_errors": "Our lab check was on free molecules. r²SCAN missed 90 measured shifts between two gases or two atoms of one by 0.14 eV on average, or 7% of their mean size (HSE06 by 0.16 eV, RPBE by 0.21 eV and PBEsol by 0.17 eV), and by 0.8 at most, and had the right sign in 86 of the 86 of 0.2 eV or more. That met our own marks. It didn't cover all of this molecule's elements. A transition metal's own line in a compound is less sure: r²SCAN missed 6 measured shifts of Ti, Cr, Fe and Co between gases by 0.45 eV on average, or 18% (HSE06 by 0.30 eV). The scale of Zr is set in a metallic crystal, and carries over to other materials less well. On such scales r²SCAN's binding energies of gases were off from measurements by -0.1 to +0.1 eV for Sn, -1.2 to -0.3 eV for Ti, -1.1 to -0.3 eV for Cr, +0.3 to +0.4 eV for Fe and +0.2 to +0.9 eV for Co (at most 0.3%), and no other element was tested. A distance between such a line and another element's has that error too, and shifts between like compounds should be surer. On the molecules by which we chose the PAW files, r²SCAN's shifts differed on average from those of all-electron PySCF, whose whole core relaxes, by 0.05 eV for Zr (2%; 4 molecules; 0.05 eV in the final-state part alone), 0.05 eV for C (1%; 10 molecules; 0.03 eV in the final-state part alone) and 0.04 eV for N (1%; 8 molecules; 0.02 eV in the final-state part alone). A line also depends on its structure: bonds 0.02 Å shorter moved one molecule's Hf 4f by 0.22 eV.", "lines": [{"line": "Zr 3d5/2", "atom": "Zr1", "which_is": "Zr bonded to 3 N and 5 C", "atoms_like_it_with_itself": 1, "bond_lengths_ang": {"N": [2.06, 2.06, 2.07], "C": [2.54, 2.56, 2.57, 2.59, 2.59]}, "binding_energy_eV": {"r²SCAN": 185.46, "HSE06": 185.4, "RPBE": 185.26, "PBEsol": 185.19}, "shifts": [{"from": "free ZrCl4's Zr bonded to 4 Cl", "eV": {"r²SCAN": -3.89, "HSE06": -3.95, "RPBE": -3.74, "PBEsol": -3.77}, "initial-state_part_in_r²SCAN_eV": -3.31, "final-state_part_in_r²SCAN_eV": -0.58}], "in_r²SCAN": {"bader_charge_without_and_with_the_hole_e": [2.29, 2.16]}}, {"line": "C 1s", "atom": "C2", "which_is": "C bonded to H, 2 C and Zr", "atoms_like_it_with_itself": 5, "bond_lengths_ang": {"H": [1.08], "C": [1.41, 1.41], "Zr": [2.57]}, "binding_energy_eV": {"r²SCAN": 289.84, "HSE06": 289.95, "RPBE": 289.74, "PBEsol": 289.9}, "shifts": [{"from": "free CH4's C bonded to 4 H", "eV": {"r²SCAN": -1.0, "HSE06": -0.89, "RPBE": -1.1, "PBEsol": -0.94}, "initial-state_part_in_r²SCAN_eV": 0.69, "final-state_part_in_r²SCAN_eV": -1.69}], "in_r²SCAN": {"bader_charge_without_and_with_the_hole_e": [-0.18, -1.26], "range_of_the_like_atoms'_initial-state_shifts_from_this_one_eV": [-0.03, 0.03]}}, {"line": "C 1s", "atom": "C3", "which_is": "C bonded to 3 H and N", "atoms_like_it_with_itself": 6, "bond_lengths_ang": {"H": [1.09, 1.1, 1.1], "N": [1.45]}, "binding_energy_eV": {"r²SCAN": 290.79, "HSE06": 290.79, "RPBE": 290.71, "PBEsol": 290.78}, "shifts": [{"from": "free CH4's C bonded to 4 H", "eV": {"r²SCAN": -0.05, "HSE06": -0.05, "RPBE": -0.13, "PBEsol": -0.06}, "initial-state_part_in_r²SCAN_eV": 0.91, "final-state_part_in_r²SCAN_eV": -0.96}], "in_r²SCAN": {"bader_charge_without_and_with_the_hole_e": [0.41, -0.74], "range_of_the_like_atoms'_initial-state_shifts_from_this_one_eV": [-0.13, 0.17]}}, {"line": "N 1s", "atom": "N4", "which_is": "N bonded to 2 C and Zr", "atoms_like_it_with_itself": 3, "bond_lengths_ang": {"C": [1.45, 1.45], "Zr": [2.06]}, "binding_energy_eV": {"r²SCAN": 402.87, "HSE06": 402.88, "RPBE": 402.82, "PBEsol": 403.07}, "shifts": [{"from": "free NH3's N bonded to 3 H", "eV": {"r²SCAN": -2.65, "HSE06": -2.64, "RPBE": -2.7, "PBEsol": -2.45}, "initial-state_part_in_r²SCAN_eV": -0.28, "final-state_part_in_r²SCAN_eV": -2.37}], "in_r²SCAN": {"bader_charge_without_and_with_the_hole_e": [-1.31, -1.21], "range_of_the_like_atoms'_initial-state_shifts_from_this_one_eV": [-0.28, 0.06]}}], "agreement_of_the_functionals": {"shifts_whose_sign_they_agree_on": 3, "shifts_whose_sign_they_disagree_on": 0, "other_shifts_within_0.1_eV_of_zero_in_one_or_more": 1, "their_mean_span": "0.19 eV, or 10% of the shifts' mean size"}, "structure": {"about": "In Å. The atoms with lines are numbered.", "atoms": ["Zr1 0.00 0.00 0.00", "C2 -1.71 0.70 1.78", "C3 1.21 -2.42 1.63", "N4 0.10 -1.85 0.91", "C -0.82 2.40 0.52", "C -0.74 1.73 1.77", "C -2.37 0.72 0.54", "C -1.83 1.77 -0.24", "H -0.21 3.23 0.20", "H -0.06 1.97 2.57", "H -1.89 0.01 2.59", "H -3.16 0.05 0.23", "H -2.13 2.04 -1.24", "C 2.85 -0.02 -0.60", "N 1.90 0.78 0.16", "C 2.55 1.93 0.73", "H 3.30 0.55 -1.42", "H 3.67 -0.38 0.04", "H 2.37 -0.90 -1.04", "H 3.00 2.57 -0.04", "H 3.37 1.63 1.41", "H 1.85 2.53 1.31", "C -0.58 -1.75 -2.59", "N -0.21 -0.48 -2.00", "C -0.11 0.55 -3.00", "H -1.56 -1.71 -3.09", "H 0.15 -2.07 -3.35", "H -0.62 -2.53 -1.82", "H 0.63 0.30 -3.78", "H -1.07 0.73 -3.52", "H 0.20 1.50 -2.56", "C -1.09 -2.65 1.05", "H 1.46 -3.42 1.26", "H 0.99 -2.51 2.71", "H 2.10 -1.79 1.53", "H -0.94 -3.67 0.65", "H -1.40 -2.76 2.10", "H -1.93 -2.21 0.51"]}, "run_times": ["the ground state of a molecule in VASP, in PBEsol and then RPBE and then r²SCAN and then HSE06 (38 atoms): 379 s on 16 vCPUs (Intel Xeon).", "a core hole of a molecule in VASP, in PBEsol and then RPBE and then r²SCAN and then HSE06, 4 runs (38 atoms): 296 to 390 s each on 16 vCPUs (AMD EPYC, Intel Xeon)."]}